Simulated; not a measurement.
{"formula": "C24H21F2NO3", "space_group": "P1", "property": "relaxed structure and formation energy", "method": {"name": "r²SCAN+rVV10", "program": "dft", "known_error": "On molecular and organic crystals with hydrogen in our tests, none with a Hubbard U, it put 14 formation energies 0.1 eV per atom below their measured enthalpies, and made volumes 5% too small, on average. Its competing phases and elements may have used any of our builds. Put on one zero, their energies agreed within 0.13 meV per atom in nine of ten, but about one magnetic run in fifty ended in another state."}, "notes": ["The hull is built from a list of measured and predicted phases of these elements, in the same method. Most of those were relaxed by a learned potential and then loosely by DFT, which in a few left the potential's cell as it was.", "The formation energy leaves out zero-point energy, which matters with so much hydrogen, and in our tests those of compounds rich in N–H bonds lay 0.06 to 0.19 eV per atom below their measured enthalpies.", "The cohesive energy is relative to free atoms, and not to free molecules.", "An organic compound can lie far above the hull and still keep, since its bonds change only over high barriers.", "The groups are judged by their atoms' distances, and leave out bonds to metals.", "A label such as C1 counts that element's sites, in the structure's order.", "The formation energy is relative to graphite, H₂ molecules, O₂ molecules, N₂ molecules and F₂ molecules.", "Our list of phases has no other structure of this formula, so none was compared.", "In a crystal of molecules, the gap in r²SCAN+rVV10 was typically 35 to 45% narrower than by G₀W₀ in our tests."], "structure": {"cell": {"a": 5.932, "b": 7.43, "c": 11.054, "alpha": 72.11, "beta": 88.83, "gamma": 87.02}, "sites": [["C", "1a", 0, 0, 0], ["C", "1a", 0.0102, 0.6118, 0.2632], ["C", "1a", 0.0716, 0.6303, 0.4749], ["C", "1a", 0.1461, 0.5779, 0.3694], ["C", "1a", 0.1777, 0.77, 0.8589], ["C", "1a", 0.2022, 0.3619, 0.66], ["C", "1a", 0.2121, 0.9083, 0.0293], ["C", "1a", 0.2165, 0.5727, 0.5915], ["C", "1a", 0.2481, 0.1284, 0.3119], ["C", "1a", 0.2639, 0.4273, 0.8643], ["C", "1a", 0.2725, 0.6406, 0.7868], ["C", "1a", 0.3, 0.7956, 0.9584], ["C", "1a", 0.3138, 0.0677, 0.4384], ["C", "1a", 0.3446, 0.308, 0.779], ["C", "1a", 0.3868, 0.2417, 0.2179], ["C", "1a", 0.4108, 0.3739, 0.9815], ["C", "1a", 0.5201, 0.1205, 0.4689], ["C", "1a", 0.5941, 0.2929, 0.252], ["C", "1a", 0.6608, 0.2319, 0.3787], ["C", "1a", 0.7219, 0.7574, 0.3661], ["C", "1a", 0.8004, 0.7012, 0.2644], ["C", "1a", 0.8591, 0.7204, 0.4725], ["C", "1a", 0.8778, 0.9784, 0.8997], ["C", "1a", 0.9659, 0.863, 0.8306], ["H", "1a", 0.0658, 0.5725, 0.1805], ["H", "1a", 0.025, 0.3316, 0.6838], ["H", "1a", 0.087, 0.4013, 0.8913], ["H", "1a", 0.0878, 0.0875, 0.2855], ["H", "1a", 0.1384, 0.271, 0.0863], ["H", "1a", 0.2087, -0.0206, 0.5122], ["H", "1a", 0.2587, 0.2818, 0.5965], ["H", "1a", 0.312, 0.5085, 0.3702], ["H", "1a", 0.3071, 0.9248, 0.1075], ["H", "1a", 0.335, 0.1576, 0.83], ["H", "1a", 0.394, 0.6024, 0.5641], ["H", "1a", 0.4508, 0.6699, 0.762], ["H", "1a", 0.4673, 0.7286, 0.9806], ["H", "1a", 0.5218, 0.3358, 0.7536], ["H", "1a", 0.5567, 0.8282, 0.3613], ["H", "1a", 0.7001, 0.3826, 0.1804], ["H", "1a", 0.7127, 0.0493, 0.877], ["H", "1a", 0.8198, 0.272, 0.4069], ["H", "1a", 0.7898, 0.193, 0.0335], ["H", "1a", 0.801, 0.7619, 0.554], ["H", "1a", 0.8688, 0.8459, 0.7534], ["O", "1a", 0.1439, 0.6791, 0.6738], ["O", "1a", 0.6182, 0.3869, 0.9723], ["O", "1a", 0.9189, 0.1072, 0.0732], ["N", "1a", 0.3001, 0.3073, 0.0935], ["F", "1a", 0.5867, 0.0603, 0.592], ["F", "1a", 0.6656, 0.7344, 0.1621]], "relaxed_in": "r²SCAN+rVV10", "before_relaxation": {"source": "a measured one from the Crystallography Open Database", "space_group": "P1", "cell": {"a": 6.14, "b": 7.66, "c": 11.144, "alpha": 72.48, "beta": 89.98, "gamma": 85.55}, "sites": [["C", "1a", 0, 0, 0], ["C", "1a", 0.0015, 0.6216, 0.2727], ["C", "1a", 0.0656, 0.6302, 0.484], ["C", "1a", 0.1349, 0.585, 0.3782], ["C", "1a", 0.1713, 0.767, 0.866], ["C", "1a", 0.1999, 0.3679, 0.6686], ["C", "1a", 0.208, 0.9116, 0.0289], ["C", "1a", 0.2096, 0.5716, 0.6009], ["C", "1a", 0.2484, 0.1366, 0.3143], ["C", "1a", 0.2565, 0.4316, 0.8721], ["C", "1a", 0.2642, 0.6389, 0.7965], ["C", "1a", 0.2918, 0.7984, 0.9624], ["C", "1a", 0.3167, 0.0739, 0.4405], ["C", "1a", 0.3377, 0.3135, 0.7892], ["C", "1a", 0.3767, 0.2475, 0.2246], ["C", "1a", 0.399, 0.3779, 0.9915], ["C", "1a", 0.5133, 0.124, 0.4721], ["C", "1a", 0.5744, 0.2967, 0.261], ["C", "1a", 0.6411, 0.2328, 0.3868], ["C", "1a", 0.7228, 0.7559, 0.3762], ["C", "1a", 0.7968, 0.7064, 0.2747], ["C", "1a", 0.8574, 0.7179, 0.4811], ["C", "1a", 0.8775, 0.972, 0.9045], ["C", "1a", 0.962, 0.8557, 0.839], ["H", "1a", 0.0488, 0.5897, 0.2023], ["H", "1a", 0.0497, 0.3417, 0.6881], ["H", "1a", 0.1052, 0.4074, 0.895], ["H", "1a", 0.1164, 0.1039, 0.29], ["H", "1a", 0.1514, 0.3166, 0.0914], ["H", "1a", 0.2316, 0.0005, 0.5013], ["H", "1a", 0.254, 0.2969, 0.6144], ["H", "1a", 0.2746, 0.5286, 0.3783], ["H", "1a", 0.2908, 0.9292, 0.0936], ["H", "1a", 0.3267, 0.1847, 0.8339], ["H", "1a", 0.3607, 0.5953, 0.5771], ["H", "1a", 0.4162, 0.6639, 0.7762], ["H", "1a", 0.4321, 0.7413, 0.9821], ["H", "1a", 0.4898, 0.3316, 0.7695], ["H", "1a", 0.5837, 0.8143, 0.3745], ["H", "1a", 0.6607, 0.3715, 0.2017], ["H", "1a", 0.7384, 0.0313, 0.8842], ["H", "1a", 0.7727, 0.2644, 0.4124], ["H", "1a", 0.8085, 0.1674, 0.0385], ["H", "1a", 0.8088, 0.7512, 0.5509], ["H", "1a", 0.8775, 0.8364, 0.7757], ["O", "1a", 0.1392, 0.6773, 0.6818], ["O", "1a", 0.5969, 0.387, 0.9868], ["O", "1a", 0.9251, 0.1126, 0.0691], ["N", "1a", 0.2909, 0.3153, 0.0995], ["F", "1a", 0.5812, 0.0603, 0.5956], ["F", "1a", 0.6641, 0.7427, 0.1716]]}}, "values": {"formation_energy_eV_per_atom": -0.225, "energy_above_hull_meV_per_atom": 212, "cohesive_energy_eV_per_atom": 5.11, "band_gap_eV": 3.7, "gap_is_direct": true, "least_direct_gap_eV": 3.7, "density_g_per_cm3": 1.47, "volume_Å3_per_atom": 9.08, "magnetic_order": "none", "covalent_groups_of_non_metals_per_formula_unit": {"C24H21F2NO3": 1}, "dimensions_of_bonding": 0, "is_polar": true, "nearest_neighbours_Å": {"H–O": 0.99, "H–N": 1.02, "C–H": 1.08, "C–O": 1.24, "C–F": 1.35, "C–C": 1.38}, "neighbours": {"C1": "1 O at 1.36 Å and 2 C at 1.39 Å", "C2, C4, C7, C9, C12, C13, C18, C19, C20, C22, C23 and C24": "1 H at 1.08 to 1.09 Å and 2 C at 1.38 to 1.40 Å (C–C–C 118 to 121°)", "C3 and C5": "3 C at 1.39 to 1.51 Å", "C6 and C14": "2 H at 1.09 to 1.10 Å (107 to 108° apart) and 2 C at 1.51 to 1.53 Å (C–C–C 109 to 110°)", "C8 and C11": "1 H at 1.10 Å, 1 O at 1.42 Å and 2 C at 1.50 to 1.56 Å", "C10": "1 H at 1.10 Å and 3 C (1 at 1.51, 1 at 1.53 and 1 at 1.56 Å)", "C15": "2 C at 1.40 Å and 1 N at 1.41 Å", "C16": "1 O at 1.24 Å, 1 N at 1.35 Å and 1 C at 1.51 Å", "C17 and C21": "1 F at 1.35 to 1.36 Å and 2 C at 1.38 Å", "H1, H2, H3, H4, H6, H7, H8, H9, H10, H11, H12, H13, H14, H15, H16, H17, H18, H20 and H21": "1 C at 1.08 to 1.10 Å", "H5": "1 N at 1.02 Å, facing 1 O at 1.87 Å (N–H···O 154°)", "H19": "1 O at 0.99 Å, facing 1 O at 1.69 Å (O–H···O 163°)", "O1": "2 C at 1.42 Å (115° apart)", "O2": "1 C at 1.24 Å", "O3": "1 H at 0.99 Å and 1 C at 1.36 Å", "N": "1 H at 1.02 Å and 2 C at 1.35 and 1.41 Å (C–N–C 129°)", "F1 and F2": "1 C at 1.35 to 1.36 Å"}, "lowest_mixture_of_other_formulas": [{"formula": "C", "share_of_atoms": 0.422}, {"formula": "CH4", "space_group": "I-43m", "share_of_atoms": 0.245, "formation_energy_eV_per_atom": -0.258, "structure_is_from": "the Materials Project"}, {"formula": "H2O", "space_group": "R-3", "share_of_atoms": 0.176, "formation_energy_eV_per_atom": -1.067, "structure_is_from": "the Materials Project"}, {"formula": "NH4HF2", "space_group": "Pmna", "share_of_atoms": 0.157, "formation_energy_eV_per_atom": -1.183, "structure_is_from": "the Materials Project"}], "energy_above_that_mixture_meV_per_atom": 212}, "measured": ["Measured at an unlisted temperature: a = 6.140 Å, b = 7.660 Å, c = 11.144 Å, α = 72.48°, β = 89.98° and γ = 85.55° (Acta Crystallographica E, 2005; COD 2207148). The relaxed volume is 7.1% smaller. In the measured cell, the relaxed fractional coordinates put every atom but H within 0.15 Å of its measured place, and every H within 0.36 Å. A measured place of H is often rough, above all where it was found with X-rays, which hardly see H and put it too near the atom that it is bonded to."], "notes_on_the_results": {"notes": ["DFT reaches this structure both by itself and after a learned potential has taken the relaxation's first steps. No distortion of lower symmetry was looked for, except any that an order of spins or orbitals brings, so the crystal may be unstable against one.", "Its volume ends 7% smaller than in the measured structure from which it began. The calculation leaves out thermal and zero-point expansion.", "The strongest bonds, judged by their lengths, form separate C₂₄H₂₁O₃NF₂ groups, and the shortest contact between those is H–O at 1.69 Å. Between atoms other than H it is O–O at 2.65 Å.", "No moments survive from a start with parallel spins.", "The band gap is direct, at the zone-boundary point k = (0.5, 0.5, 0.5). Here k is in the reciprocal axes of the conventional cell."]}, "run_times": {"relaxation_and_ground_state": ["The learned potential PET-MAD, first guess at the structure, which DFT may not use (51 atoms): 52 s on 4 vCPUs (AMD EPYC).", "r²SCAN+rVV10 single point, 2 runs (51 atoms, 24 k-points, spin-polarised): 17 to 21 s each on 16 vCPUs (AMD EPYC).", "r²SCAN+rVV10 relaxation, 4 runs (51 atoms): from 12 s (24 k-points, 2 steps) to 42 s (24 k-points, 13 steps) on 16 vCPUs (AMD EPYC), summing to 2.0 min.", "r²SCAN+rVV10 single point with band energies, 2 runs (51 atoms, 24 k-points): 23 s (bands at 39 k-points) and 48 s (bands at 109 k-points) on 16 vCPUs.", "Together these used 65 vCPU-minutes."]}}